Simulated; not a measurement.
{"material": "amorphous Ge₁₄Se₈₆", "nominal_atomic_percent": {"Ge": 14.0, "Se": 86.0}, "how_its_cells_were_made": "A learned potential (a NEP) cooled 6 melts of about 100 atoms (starting temperature 1200 K) at 0.7 K/ps, under 0.3 GPa, and another, PET-MAD, annealed them. VASP, in r²SCAN+rVV10 without spin, then relaxed each glass's atoms and volume at 0 K. The melts were cooled under a load, which was chosen to bring six trial glasses near their measured densities. So fast a quench leaves more disorder than a real glass has, and the composition may really crystallise or unmix.", "cells": 6, "density": {"method": "The volume that VASP's r²SCAN+rVV10 gave after the learned potential's quench.", "known_error": "It was about 4% under the measured density in 32 chalcogenide glasses and films.", "g_per_cm3": 4.18}, "thermal_conductivity": {"method": "Calculated by the harmonic theory of Allen and Feldman, in r²SCAN+rVV10 without spin, by our plane-wave PAW DFT code. That relaxed each cell's atoms again at its volume, to 0.003 eV/Å, and found its force constants by perturbation theory, at 300 eV and Γ. They were interpolated to 4×4×4 wavevectors, with the long-ranged forces of the Born charges. Those forces are left out in cell 5, where the filled and empty levels at that k-point, which may be a defect's, lie within 0.5 eV, and the levels there are smeared by 0.05 eV. A mode's diffusivity sums its couplings to the others by the heat flux, and we gave that sum's delta function a Gaussian's standard deviation of 0.36 to 0.37 meV, which is four spacings of the lower half of the modes. The modes have Bose–Einstein statistics, and the structure is frozen at every temperature. Anharmonicity, the long free paths of sound waves, any electrons' heat and a film's interfaces are left out.", "known_error": "It usually reads low, and it failed its check on changes. For about 35 chalcogenide glasses and films at room temperature, it gave a median of about 0.75 of the measured value, and 0.6 to 1.15 for eight in ten. Most bulk selenides read about 0.7, as did Ge₂Sb₂Te₅, the best-measured film, while one laboratory's films and two Te-rich glasses mostly read high. It followed the changes among bulk Ge–Ga–Se glasses, but among like tellurides it did worse than assuming none. Other temperatures are unchecked, and many such glasses soften or crystallise below 600 K.", "numerical_tests": "In tests on about ten chalcogenide cells, another k-point moved the value at 300 K by up to 4%, and the recommended 500 eV by about 1% at most. Leaving out the Born charges' forces lowered it by 2 to 6%. VASP's force constants, with our own sum, gave 7% more in one cell. Twice the atoms moved GeSe₂'s by −1 ± 3%.", "cautions": ["Some of these results are doubtful; see the notes after them."], "at_300_k_w_per_m_k": 0.128, "its_standard_error_over_the_cells": 0.004, "by_cell_at_300_k_w_per_m_k": {"1": 0.132, "2": 0.142, "3": 0.128, "4": 0.129, "5": 0.122, "6": 0.117}, "thermal_diffusivity_at_300_k_mm2_per_s": 0.101, "by_temperature_w_per_m_k": {"100 K": 0.118, "150 K": 0.124, "200 K": 0.126, "250 K": 0.128, "300 K": 0.128, "400 K": 0.129, "500 K": 0.129, "600 K": 0.13}, "notes_on_the_results": {"cautions": ["In cell 1, some interpolated modes away from Γ are imaginary, and are left out.", "Cell 6: It had an imaginary mode of 3.9 cm⁻¹ at Γ, and was pushed along that and relaxed again."]}}, "minimum_thermal_conductivity": {"method": "Cahill and Pohl's formula, for comparison, with the speeds of sound from Voigt's averages of VASP's r²SCAN+rVV10 elastic constants. For those a learned potential proposed how the ions follow a strain.", "known_error": "It reads high. For about 35 chalcogenides, the value at 300 K was a median 1.3 times the measured one, and 1.1 to 2.1 for eight in ten. Such cells' Young's moduli average about 14% under the measured ones, so the speeds are probably a little low.", "longitudinal_and_transverse_speeds_km_per_s": [2.03, 1.07], "at_300_k_w_per_m_k": 0.23, "at_high_temperature_w_per_m_k": 0.23}, "thermodynamics": {"method": "Our harmonic sums over the same r²SCAN+rVV10 modes of our DFT code, at constant volume.", "known_error": "They weren't checked against measurements. They leave out anharmonicity, expansion, the glass transition and the configurational entropy.", "heat_capacity_j_per_g_k": {"100 K": 0.223, "150 K": 0.265, "200 K": 0.285, "250 K": 0.296, "300 K": 0.303, "400 K": 0.31, "500 K": 0.313, "600 K": 0.315}, "vibrational_entropy_at_300_k_j_per_k_and_mole_of_atoms": 42.7, "zero_point_energy_mev_per_atom": 26.3}, "vibrations": {"method": "Our sums over the same harmonic r²SCAN+rVV10 modes and Allen–Feldman diffusivities of our DFT code, with the cells pooled. A participation ratio is 1 where all atoms share a mode's energy equally.", "known_error": "They weren't checked against measurements. In four cells of various glasses, VASP's wavenumbers agreed within about 5 cm⁻¹ (root mean square). So small a cell describes the lowest band poorly, and overstates a localised mode's participation ratio.", "columns": ["per cent of the modes", "their mean diffusivity in mm²/s", "per cent of the conductivity at 300 K", "their mean participation ratio at Γ", "per cent of the infrared intensity at Γ, by the Born charges of cells 1, 2, 3, 4 and 6"], "by_wavenumber_per_cm": {"0 to 20": [3.7, 0.381, 14.8, 0.41, 0.1], "20 to 40": [10.4, 0.245, 26.5, 0.48, 0.6], "40 to 60": [11.2, 0.175, 20.2, 0.46, 1.3], "60 to 80": [10.4, 0.129, 13.8, 0.43, 2.1], "80 to 100": [9.7, 0.101, 10.1, 0.4, 3.2], "100 to 120": [8.6, 0.067, 5.9, 0.35, 3.2], "120 to 140": [6.9, 0.043, 3.0, 0.26, 2.8], "140 to 160": [1.0, 0.011, 0.1, 0.12, 0.3], "160 to 180": [0.1, 0.006, 0.0, 0.09, 0.1], "180 to 200": [3.9, 0.007, 0.3, 0.08, 2.4], "200 to 220": [2.6, 0.008, 0.2, 0.08, 3.1], "220 to 240": [5.2, 0.012, 0.6, 0.09, 10.5], "240 to 260": [8.2, 0.022, 1.6, 0.15, 26.3], "260 to 280": [10.2, 0.022, 2.1, 0.16, 23.5], "280 to 300": [5.0, 0.015, 0.7, 0.1, 13.7], "300 to 320": [2.6, 0.009, 0.2, 0.06, 6.9], "320 to 340": [0.1, 0.0, 0.0, 0.05, 0.0]}}, "dielectric_response": {"method": "Perturbation theory in r²SCAN+rVV10 by our DFT code, on one shifted k-point, with the ions' part from the harmonic modes at Γ. One soft mode can dominate that part in a cell, so these are medians over cells 1, 2, 3, 4 and 6.", "known_error": "These weren't checked against measurements, and defect levels in a quenched cell's gap can inflate them. In 99 chalcogenide cells the electronic constant was a median 6% above that of a method in VASP, and the static one 9%.", "electronic_dielectric_constant": 6.81, "static_dielectric_constant": 8.41, "mean_born_charges_e": {"Ge": 2.36, "Se": -0.38}}, "run_times": ["r²SCAN+rVV10 relaxation, perturbation theory with a field and Allen–Feldman sums in our DFT code, 5 runs (100 atoms): 1,108 to 2,801 s each on 16 vCPUs (AMD EPYC).", "r²SCAN+rVV10 relaxation, perturbation theory and Allen–Feldman sums in our DFT code (100 atoms): 1,150 s on 16 vCPUs (AMD EPYC)."]}